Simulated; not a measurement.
{"formula": "Nb12Rh3Ir", "space_group": "Pmmm", "property": "Mössbauer parameters", "of": {"nucleus": "193Ir"}, "method": {"name": "r²SCAN", "program": "dft", "known_error": "These runs use's own PAW data, which differ from the ground state's."}, "notes": ["Spin–orbit coupling is left out, which can move the gradients at and beside Ir. In our tests it moved some heavy elements' by next to nothing, and Bi's in Bi₂Se₃ by over half."], "structure": {"cell": {"a": 5.149, "b": 5.15, "c": 10.296}, "sites": [["Nb", "2i", 0.2499, 0, 0], ["Nb", "2j", 0.2506, 0, 0.5], ["Nb", "2r", 0, 0.5, 0.1249], ["Nb", "2r", 0, 0.5, 0.375], ["Nb", "4v", 0.5, 0.2502, 0.2505], ["Rh", "1f", 0.5, 0.5, 0], ["Rh", "2q", 0, 0, 0.2497], ["Ir", "1h", 0.5, 0.5, 0.5]], "relaxed_in": "r²SCAN", "starting_structure": "a guess, made by putting other elements into another crystal's structure, and relaxing or resizing it with learned potentials"}, "values": {"sites": {"Ir": {"isomer_shift_mm_per_s": 1.71, "quadrupole_splitting_mm_per_s": 0.03}}}, "ground_state": {"method": "r²SCAN", "program": "dft", "energy_above_hull_meV_per_atom": 0, "magnetic_order": "none"}, "notes_on_the_results": {"notes": ["The parameters are for atoms at rest. Velocities are for the γ ray of 73 keV. The splitting has the sign of eQVzz, for the ground level's tabulated quadrupole moment Q of +751 mb (Stone, IAEA, INDC(NDS)-0833, 2021).", "At Ir, a coarser mesh of k-points changes the quadrupole splitting by 0.02 mm/s.", "So its gradient, in 10²¹ V/m², isn't given as a value: Vzz = +0.198 along b and η = 0.25.", "By Löwdin's projections in the DFT code, Ir's d orbitals hold 7.79 electrons, and dxy + dx²−y² − (dxz + dyz)/2 − dz² is 0.00, with z along the axis of Vzz. These counts move charge from anions to cations, so they compare only between sites with like neighbours, and to about 0.03 electron. A positive imbalance makes Vzz more positive, but uneven p orbitals, which aren't counted, often outweigh it.", "The isomer shift is against Ir metal, from the density at the nucleus by a straight line that is fitted to the measured shifts of 7 sites. So few sites make the known error itself unsure, and five of them are complex ions, which we calculated in salts of our own choice."]}, "run_times": {"this_property": ["r²SCAN single point with electric field gradients (16 atoms, 700 k-points): 2.6 min on 4 vCPUs (Intel Xeon).", "r²SCAN single point with electric field gradients on a coarser k-mesh as a check (16 atoms, 320 k-points): 50 s on 4 vCPUs (Intel Xeon).", "r²SCAN single point (16 atoms, 320 k-points): 16 s on 16 vCPUs (AMD EPYC).", "Together these used 18 vCPU-minutes."]}}